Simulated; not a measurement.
{"formula": "Pb2RhF7", "space_group": "P2_1/c", "property": "band gap under pressure", "method": {"name": "r²SCAN, from cells of slightly less and more volume with the shape and atoms relaxed, at 0 K", "program": "dft", "known_error": "In our tests of r²SCAN on nine mostly stiff crystals without moments, the gap's dE/d ln V was on average 1.0 eV from the measured one and its dE/dP 7 meV per GPa, though a soft crystal's error per GPa can be many times that."}, "notes": ["The slopes leave out spin–orbit coupling, which can change them.", "The remaining notes are on the crystal's structure and ground state.", "In our tests on compounds of Rh, Ir, Pd, Pt or Au with oxygen or a halogen, the gap in r²SCAN was typically 30 to 50% narrower than HSE06's, which may itself be too wide.", "With spin–orbit coupling a gap in r²SCAN is usually too narrow, so it needn't be nearer the real one than the gap without."], "caution": "Some of these results are doubtful; see the notes after them.", "values": {"gap_slope_with_pressure_meV_per_GPa": -4.8, "gap_slope_with_log_volume_eV": 0.28, "least_direct_gap_slope_with_log_volume_eV": 0.28, "hydrostatic_bulk_modulus_GPa": 58.0}, "structure": {"cell": {"a": 5.58, "b": 11.933, "c": 8.768, "beta": 90.79}, "sites": [["Pb", "4e", 0.2164, 0.2074, 0.05], ["Pb", "4e", 0.2335, 0.5544, 0.1527], ["Rh", "4e", 0.3048, 0.6319, 0.6811], ["F", "4e", 0.0064, 0.7218, 0.7184], ["F", "4e", 0.1059, 0.1045, 0.5079], ["F", "4e", 0.116, 0.0093, 0.1815], ["F", "4e", 0.2137, 0.6647, 0.4664], ["F", "4e", 0.3996, 0.0531, 0.8734], ["F", "4e", 0.4139, 0.5992, 0.8939], ["F", "4e", 0.49, 0.2313, 0.3165]], "relaxed_in": "r²SCAN", "starting_structure": "a measured one from the Crystallography Open Database"}, "ground_state": {"method": "r²SCAN", "program": "dft", "energy_above_hull_meV_per_atom": 0, "band_gap_eV": 2.29, "band_gap_with_spin_orbit_eV": 2.18, "magnetic_order": "none"}, "notes_on_the_results": {"notes": ["With 2% less and more volume (steps of 0.02 in ln V), and the shape and atoms relaxed, the pressure changes by +1.25 and −1.07 GPa, which is a bulk modulus of 58.0 GPa. Each 1% of volume changes a by 0.33%, b by 0.18% and c by 0.49%, and the angles too.", "The r²SCAN gap changes by −5 meV when squeezed and by +6 meV when stretched, so dE/d ln V is 0.28 eV and dE/dP is −4.8 meV per GPa.", "The gap stays direct, so the least direct gap has nearly the same slope.", "A slope of under 1 eV in the volume is within the method's error, so even its sign is unsure.", "The remaining notes are on the crystal's structure and ground state.", "The ground state's band edges weren't searched for again with spin–orbit coupling, so its gap with that may be too wide."]}, "run_times": {"this_property": ["r²SCAN relaxation in a fixed cell, 9 runs (40 atoms, 84 k-points): from 41 s (4 steps) to 78 s (5 steps) on 16 vCPUs, summing to 8.4 min.", "r²SCAN single point with band energies, 3 runs (40 atoms, 16 k-points, bands at 34 k-points): 16 to 19 s each on 16 vCPUs (AMD EPYC), summing to 52 s.", "Together these used 2.5 vCPU-hours."]}}